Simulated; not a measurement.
{"formula": "Cu2ZnGeSe2S2", "space_group": "Fmm2", "property": "effective masses", "method": {"name": "r²SCAN without spin–orbit coupling or phonons, as the bare bands' conductivity masses, averaged over each edge's carriers at 300 K", "program": "The DFT code and BoltzTraP2 26.3.1"}, "notes": ["A carrier's mass is the harmonic mean over directions.", "The distance to the next band is the least at one k-point, among the states within 0.1 eV of the edge.", "A density-of-states mass gives the effective density of states at 300 K, and can lie under the conductivity mass where a band isn't parabolic.", "The remaining notes are on the crystal's structure and ground state.", "r²SCAN puts Cu's and Ag's filled d levels too high, so such a compound's gap is typically 0.6 to 1.1 eV too narrow, and can close."], "caution": "Some of these results are doubtful; see the notes after them.", "values": {"electron_mass_mₑ": 0.13, "electron_masses_by_direction_mₑ": {"along b": 0.13, "along a": 0.13, "along c": 0.15}, "electron_density_of_states_mass_mₑ": 0.12, "effective_density_of_conduction_states_at_300_K_per_cm3": 1e+18, "conduction_bottom_at": "Γ", "distance_to_the_next_conduction_band_eV": 1.45, "hole_mass_mₑ": 0.54, "hole_masses_by_direction_mₑ": {"along a": 0.25, "along c": 0.87, "along b": 2.9}, "hole_density_of_states_mass_mₑ": 0.95, "effective_density_of_valence_states_at_300_K_per_cm3": 2.3e+19, "valence_top_at": "Γ", "distance_to_the_next_valence_band_eV": 0.01}, "structure": {"cell": {"a": 7.619, "b": 7.723, "c": 10.919}, "sites": [["Cu", "8b", 0.25, 0.25, 0], ["Zn", "4a", 0, 0, 0.2289], ["Ge", "4a", 0, 0, 0.7338], ["Se", "8c", 0, 0.2466, 0.8647], ["S", "8d", 0.2404, 0, 0.6087]], "relaxed_in": "r²SCAN", "starting_structure": "a calculated one from the Materials Project"}, "ground_state": {"method": "r²SCAN", "program": "dft", "energy_above_hull_meV_per_atom": 16, "magnetic_order": "none"}, "notes_on_the_results": {"notes": ["The gap of these bands, 0.40 eV, is well under HSE06's with spin–orbit coupling, 1.13, so a light band's mass is probably too light.", "The remaining notes are on the crystal's structure and ground state.", "Another structure of this formula, one from the Materials Project in space group Pmn2_1, lies 9 meV per atom below the crystal."], "on_the_method": {"known_error": "These bands' gap is far from HSE06's, which our tests don't cover, and a light band's mass can then be off by a factor of two or more."}}, "run_times": {"this_property": ["r²SCAN single point with band energies, 2 runs (8 atoms, 128 k-points): 17 s (bands at 71 k-points) and 23 s (bands at 101 k-points) on 4 vCPUs (AMD EPYC).", "r²SCAN single point with band energies, 4 runs (8 atoms, 128 k-points): from 11 s (bands at 320 k-points) to 16 s (bands at 277 k-points) on 16 vCPUs (AMD EPYC), summing to 55 s.", "BoltzTraP2, band interpolation and Boltzmann transport (8 atoms, 4 bands, 667 irreducible k-points): 37 s on 4 vCPUs (AMD EPYC).", "Together these used 20 vCPU-minutes."]}}